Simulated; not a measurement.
{"formula": "Sc4Ti2Ge3C3", "space_group": "C2/c", "property": "Bader charges", "method": {"name": "r²SCAN, with Bader's analysis of the density", "program": "our DFT code", "known_error": "In our tests on over 100 crystals, our DFT code's and VASP's mean charges of an element differed by 0.01 e in the median, and by about 0.3 e at most, in perchlorates, where our DFT code's match a calculation with all the electrons."}, "notes": ["A Bader charge is not an oxidation state: in a salt it's usually smaller, and in an alloy it also counts how the atoms share the space.", "Our own script averages the atoms' charges, and gives any maximum of the density on a bond between two like atoms of a non-metal or metalloid to those atoms.", "Electrons between the atoms, as in an electride, count as an atom's unless the density has a maximum there."], "values": {"mean_charges_e": {"Sc": 1.65, "Ti": 1.59, "Ge": -1.14, "C": -2.12}, "mean_basin_volumes_Å3": {"Sc": 10.5, "Ti": 9.4, "Ge": 25.3, "C": 15.9}}, "structure": {"cell": {"a": 9.77, "b": 5.64, "c": 13.794, "beta": 103.9}, "sites": [["Sc", "8f", 0.1158, 0.0784, 0.096], ["Sc", "8f", 0.2149, 0.0862, 0.404], ["Ti", "8f", 0.0597, 0.4138, 0.9216], ["Ge", "4e", 0, 0.8586, 0.25], ["Ge", "8f", 0.1366, 0.4476, 0.2491], ["C", "4c", 0.25, 0.25, 0], ["C", "8f", 0.0785, 0.2646, 0.5]], "relaxed_in": "r²SCAN", "starting_structure": "a calculated one from the Open Quantum Materials Database"}, "ground_state": {"method": "r²SCAN", "program": "our DFT code", "energy_above_hull_meV_per_atom": 46, "magnetic_order": "none"}, "run_times": {"this_property": ["Our DFT code, r²SCAN single point with Bader charges (24 atoms, 240 k-points): 51 s on 16 vCPUs (Intel Xeon)."]}}